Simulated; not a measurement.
{"formula": "SrClF", "space_group": "P4/nmm", "property": "the elastic constants, and the bulk, shear and Young's moduli", "method": {"name": "small strains, starting from the crystal as relaxed in r²SCAN", "program": "VASP 6.6.1", "run_in": "r²SCAN", "as_run": ["VASP strained the relaxed crystal, in r²SCAN."], "in_general": "The cell is strained slightly along each independent direction, its atoms are relaxed, and the elastic constants are read from the stresses, in the ground state's own method and magnetic order. The moduli are Hill's means for a dense polycrystal at 0 K. They say how a perfect crystal gives at first, and nothing of when it yields or breaks. Our DFT code, VASP or ABINIT gives the forces and stresses, and our own scripts fit the constants to them. Outside our DFT code they also relax the atoms, and they correct VASP's stress for its cutoff."}, "notes": ["VASP strained the relaxed crystal, in r²SCAN."], "structure": {"origin_choice": 2, "cell": {"a": 4.122, "c": 6.982}, "sites": [["Sr", "2c", 0.25, 0.25, 0.2001], ["Cl", "2c", 0.25, 0.25, 0.6455], ["F", "2a", 0.75, 0.25, 0]], "relaxed_in": "r²SCAN", "starting_structure": "a measured one from the Crystallography Open Database"}, "values": {"bulk_modulus_in_GPa": 55, "shear_modulus_in_GPa": 28, "Young's_modulus_in_GPa": 71}, "notes_on_the_results": {"notes": ["Elastic constants in GPa (atoms relaxed under strains of about 1%, x along a and y in the plane of a and b): C₁₁ = 94.9, C₁₂ = 28.5, C₁₃ = 42.1, C₃₃ = 76.0, C₄₄ = 29.4, C₆₆ = 31.5.", "A polycrystal, by Hill's mean: bulk modulus 54.6 GPa, shear modulus 27.5 GPa, Young's modulus 70.7 GPa, Poisson's ratio 0.28."]}, "run_times": {"this_calculation": ["The learned potential PET-OMat, finite-difference Hessian to precondition DFT's relaxation, 4 runs (6 atoms): 5 s each on 4 vCPUs (AMD EPYC), summing to 20 s.", "VASP, r²SCAN relaxation in a fixed cell for the elastic constants, 2 runs (6 atoms, 150 k-points, 2 steps): 63 to 97 s each on 16 vCPUs.", "VASP, r²SCAN relaxation in a fixed cell for the elastic constants, 2 runs (6 atoms, 150 k-points, 2 steps): 1.9 to 2.1 min each on 4 vCPUs (AMD EPYC).", "Together these used 60 vCPU-minutes."]}}